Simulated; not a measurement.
{"formula": "Li4Pd3PtO8", "space_group": "C2/m", "property": "orbital make-up of the electronic states", "method": {"name": "r²SCAN, with Löwdin's projections of the states", "program": "our DFT code", "known_error": "In our tests on 61 crystals, our DFT code and VASP agreed within 0.05 eV on a centre and 1 point on a share nine times in ten, but another choice of orbitals often changes a share by 10 to 60% of itself, and typically moves a centre by 0.1 eV, or by 0.3 for an early metal's d and 0.7 for a metal's p."}, "notes": ["Our DFT code projects the states on free atoms' orbitals, made orthogonal by Löwdin's method, and our own script averages over energy, so counts and shares are approximate.", "A shell's centre is the mean energy of the middle 80% of its filled states, over all its element's atoms, and its marks are the means around their 10% and 90% points. Its count includes its share of the bonds, so a formally empty shell has one too.", "What a shell has below the lowest energy that is counted, as in the 2s bands of N, O and F, is left out, so its count can be short.", "Energies are from the valence-band top, and states are counted down to −12 eV. A shell may have gaps between its marks, so its centre is a mean and needn't be a level. Weight in a distant band can pull a mark far out, and the centre too.", "The shares of the highest filled and the lowest empty state are means over any states that are degenerate with them. Those within 0.3 eV can differ, since a flatter band nearby can outweigh that state.", "The rest of the states lies in shells that aren't named, such as most elements' outer s, or in no orbital, as between the atoms. Most metals' empty p shells aren't projected on, so their neighbours' counts and shares take in part of that weight.", "These states are calculated without spin–orbit coupling, which would split Pt 5d.", "The remaining notes are on the crystal's structure and ground state.", "In our tests on compounds of Rh, Ir, Pd, Pt or Au with oxygen or a halogen, the gap in r²SCAN was typically 30 to 50% narrower than HSE06's, which may itself be too wide."], "values": {"filled_shells": {"Pd 4d": {"electrons_per_atom": 8.4, "centre_eV": -2.73, "lower_mark_eV": -6.3, "upper_mark_eV": -0.5}, "Pt 5d": {"electrons_per_atom": 7.7, "centre_eV": -3.85, "lower_mark_eV": -6.7, "upper_mark_eV": -0.6}, "O 2p": {"electrons_per_atom": 5.0, "centre_eV": -3.76, "lower_mark_eV": -6.5, "upper_mark_eV": -0.8}}, "shares_within_0.3_eV_of_the_valence_band_top_percent": {"Pd 4d": 44, "O 2p": 39, "Pt 5d": 11, "the rest": 6}, "shares_within_0.3_eV_of_the_conduction_band_bottom_percent": {"Pd 4d": 48, "O 2p": 39, "Pt 5d": 2, "the rest": 11}, "shares_of_the_highest_filled_state_percent": {"O 2p": 47, "Pd 4d": 46, "Pt 5d": 2, "the rest": 4}, "shares_of_the_lowest_empty_state_percent": {"Pd 4d": 40, "O 2p": 38, "Pt 5d": 5, "the rest": 16}}, "structure": {"cell": {"a": 10.857, "b": 5.866, "c": 5.551, "beta": 111.83}, "sites": [["Li", "2a", 0, 0, 0], ["Li", "2b", 0, 0.5, 0], ["Li", "4f", 0.25, 0.25, 0.5], ["Pd", "2c", 0, 0, 0.5], ["Pd", "4e", 0.25, 0.25, 0], ["Pt", "2d", 0, 0.5, 0.5], ["O", "4i", 0.1956, 0, 0.7315], ["O", "4i", 0.3053, 0, 0.2723], ["O", "8j", 0.0466, 0.2486, 0.2972]], "relaxed_in": "r²SCAN", "starting_structure": "a calculated one from the Alexandria database"}, "ground_state": {"method": "r²SCAN", "program": "our DFT code", "energy_above_hull_meV_per_atom": 76, "magnetic_order": "none"}, "run_times": {"this_property": ["Our DFT code, r²SCAN single point with density of states (16 atoms, 5×5×5 k-mesh, 11×11×11 k-mesh for the density of states): 36 s on 16 vCPUs (Intel Xeon)."]}}